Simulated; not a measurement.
{"formula": "Ti5Sn2C3", "space_group": "R-3m", "property": "plasma frequency and Fermi velocity", "method": {"name": "r²SCAN", "program": "The DFT code and BoltzTraP2 26.3.1", "known_error": "In our tests on 28 metals, its plasma frequencies missed the measured ones by 13% in the median and were mostly too high, most of all in the magnets Fe and FeSn, at 1.7 and 2.6 times the measured."}, "notes": ["BoltzTraP2 interpolated the bands from 1156 irreducible k-points. The sums over the Fermi surface are at 300 K, without spin–orbit coupling. The plasma frequency is Drude's, unscreened. All electrons are taken to have one mean free path λ, which isn't calculated. Correlations that make electrons heavier are left out."], "values": {"plasma_frequency_eV": 4.03, "rms_fermi_velocity_1e5_m_per_s": 5.08, "resistivity_times_mean_free_path_1e-16_ohm_m2": 16.4, "lowest_plasma_frequency_eV": 2.43, "highest_plasma_frequency_eV": 4.63, "resistivity_times_mean_free_path_along_best_axis_1e-16_ohm_m2": 12.6, "resistivity_times_mean_free_path_along_worst_axis_1e-16_ohm_m2": 42.4}, "structure": {"cell": {"a": 3.149, "c": 48.572}, "sites": [["Ti", "3a", 0, 0, 0], ["Ti", "6c", 0, 0, 0.1895], ["Ti", "6c", 0, 0, 0.2855], ["Sn", "6c", 0, 0, 0.0957], ["C", "3b", 0, 0, 0.5], ["C", "6c", 0, 0, 0.3596]], "relaxed_in": "r²SCAN", "starting_structure": "a calculated one, made by putting other elements into a structure from the Materials Project or the Crystallography Open Database and relaxing it with the learned potential PET-OMat"}, "ground_state": {"method": "r²SCAN", "program": "dft", "energy_above_hull_meV_per_atom": 0, "magnetic_order": "none"}, "notes_on_the_results": {"notes": ["The plasma frequency is 4.63 eV in the ab plane and 2.43 along c, with a root mean square of 4.03. On their own k-mesh, these sums have 0.33 states per eV and atom at the Fermi level.", "The resistivity times λ is 12.6 × 10⁻¹⁶ Ω m² in the ab plane and 42.4 along c, with a harmonic mean of 16.4."]}, "run_times": {"this_property": ["r²SCAN single point with band energies (10 atoms, 361 k-points, bands at 65 k-points): 13 s on 4 vCPUs (AMD EPYC).", "r²SCAN single point with band energies, 6 runs (10 atoms, 361 k-points): from 9 s (bands at 169 k-points) to 18 s (bands at 1,156 k-points) on 16 vCPUs, summing to 79 s.", "BoltzTraP2, band interpolation and Boltzmann transport, 4 runs (10 atoms, 7 bands): from 6 s (65 irreducible k-points) to 13 s (1,156 irreducible k-points) on 4 vCPUs, summing to 34 s.", "Together these used 24 vCPU-minutes."]}}